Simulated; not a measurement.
{"formula": "K2Li14Pb3O14", "space_group": "Immm", "property": "phonon spectrum", "method": {"name": "harmonic phonons by finite displacements in r²SCAN", "program": "The DFT code for the forces and phonopy 4.13 for the interpolation, with our own scripts for the force constants and sums", "known_error": "In our tests of r²SCAN on insulators without moments, the highest optical frequency at Γ, without any longitudinal shift, was typically 1.3% from the measured one (91 crystals) and the entropy at 298 K 1.2% (62), with nine in ten within about 6 and 4%, but one soft polar mode was 30% too low."}, "notes": ["The force constants are from frozen waves at 5 distinct wavevectors, on a superlattice that is at least 14 Å across.", "The LO–TO splitting is from Born charges and ε∞ found by perturbation theory with r²SCAN.", "The optical frequencies at Γ are without the shift of the longitudinal modes.", "The sums over the modes are given whether or not the crystal survives to each temperature, and leave out anharmonicity and thermal expansion.", "An instability between the calculated wavevectors could be missed, as could a weak one to a uniform strain.", "The Debye temperature is that of a Debye spectrum with the same mean frequency, and can lie far from the usual one, which rests on the sound waves.", "The dispersion's lines are in the reciprocal axes of the conventional cell, and run from Γ up to the wave that doubles the primitive cell. A point with * is interpolated, which is least sure for the lowest branches, and can make a real mode imaginary. At ζ = 0 the longitudinal modes have their shift for that direction. Only the lowest and the highest modes are listed, and … stands for the rest.", "Wavevectors q are in the reciprocal axes of the conventional cell.", "The vibrations are calculated without spin–orbit coupling, which can shift them with such heavy atoms.", "The remaining notes are on the crystal's structure and ground state.", "The gap in r²SCAN is typically 20 to 30% too narrow, by our tests."], "values": {"has_imaginary_modes": false, "highest_frequency_cm-1": 727, "optical_frequencies_at_gamma_cm-1": [51, 66, 73, 76, 91, 95, 97, 102, 115, 122, 131, 140, 145, 148, 183, 184, 200, 219, 224, 224, 226, 227, 236, 236, 243, 244, 249, 253, 259, 261, 271, 271, 279, 288, 295, 299, 304, 308, 319, 320, 328, 335, 336, 348, 350, 355, 360, 382, 389, 394, 403, 410, 413, 414, 432, 433, 439, 448, 449, 449, 464, 468, 468, 473, 476, 493, 503, 510, 510, 511, 516, 517, 519, 519, 523, 527, 531, 533, 540, 546, 553, 559, 565, 567, 570, 570, 575, 579, 595, 595, 598, 610, 629, 642, 679, 696], "highest_longitudinal_frequency_at_gamma_cm-1": 715, "frequencies_at_zone_boundary_cm-1": {"q = (1/2, 0, 1/2)": [50, 69, 70, 71, 78, 82, 88, 90, 95, 97, 105, 119, 120, 124, 145, 146, 147, 184, 188, 191, 199, 207, 218, 219, 227, 230, 231, 251, 257, 257, 260, 266, 271, 272, 283, 289, 289, 302, 308, 311, 316, 322, 325, 328, 330, 333, 341, 344, 356, 364, 366, 383, 387, 395, 395, 414, 417, 418, 434, 437, 443, 461, 463, 466, 468, 477, 478, 479, 488, 492, 498, 500, 500, 508, 509, 514, 517, 527, 530, 534, 534, 542, 552, 560, 562, 566, 569, 573, 575, 588, 592, 601, 601, 621, 624, 659, 677, 680, 713], "q = (0, 1/2, 1/2)": [55, 57, 59, 70, 73, 85, 88, 94, 94, 102, 103, 116, 117, 120, 144, 160, 172, 175, 186, 195, 210, 217, 219, 226, 231, 237, 243, 244, 249, 250, 253, 254, 258, 259, 271, 281, 283, 291, 295, 300, 314, 317, 317, 332, 334, 339, 355, 364, 373, 378, 378, 387, 394, 405, 409, 409, 422, 424, 437, 438, 440, 449, 451, 455, 468, 469, 480, 493, 494, 501, 502, 503, 509, 513, 513, 518, 519, 526, 530, 531, 542, 548, 555, 559, 564, 566, 576, 576, 581, 585, 585, 598, 605, 614, 637, 641, 649, 677, 702], "q = (0, 0, 1)": [60, 60, 64, 64, 73, 75, 84, 95, 97, 102, 110, 115, 116, 131, 134, 144, 154, 169, 186, 205, 209, 213, 222, 223, 224, 228, 239, 239, 247, 249, 250, 254, 276, 278, 279, 283, 294, 300, 302, 305, 311, 319, 325, 339, 343, 343, 348, 356, 370, 375, 380, 380, 384, 400, 405, 420, 428, 430, 430, 436, 438, 439, 458, 468, 470, 472, 476, 486, 494, 498, 503, 510, 513, 516, 516, 519, 519, 525, 527, 540, 549, 553, 555, 560, 563, 565, 568, 574, 580, 582, 583, 597, 601, 608, 615, 622, 650, 680, 727], "q = (1/2, 1/2, 0)": [64, 66, 72, 75, 78, 86, 92, 95, 96, 101, 113, 116, 116, 125, 136, 163, 164, 167, 182, 201, 206, 219, 220, 224, 226, 236, 236, 239, 244, 254, 256, 264, 266, 272, 273, 273, 288, 293, 297, 306, 317, 320, 327, 328, 334, 339, 346, 351, 363, 370, 374, 379, 392, 394, 409, 411, 417, 418, 420, 434, 446, 454, 456, 462, 468, 474, 482, 484, 487, 490, 491, 500, 503, 510, 511, 514, 519, 522, 525, 533, 537, 544, 550, 556, 564, 565, 568, 575, 585, 591, 591, 597, 625, 629, 644, 656, 657, 671, 695]}, "dispersion_cm-1": {"(ζ, 0, 0)": {"ζ = 0": [0, 0, 0, 51, 73, 76, 76, 91, 95, 97, 102, 115, 122, 131, 140, 145, 148, "…", 629, 642, 679, 696, 707], "ζ = 1/2*": [52, 64, 70, 76, 78, 83, 86, 91, 96, 99, 105, 112, 115, 129, 141, "…", 640, 651, 674, 686, 710], "ζ = 1": [60, 60, 64, 64, 73, 75, 84, 95, 97, 102, 110, 115, 116, 131, 134, "…", 615, 622, 650, 680, 727]}, "(0, ζ, 0)": {"ζ = 0": [0, 0, 0, 51, 66, 73, 91, 91, 95, 98, 102, 115, 122, 131, 140, 145, 148, "…", 629, 642, 679, 690, 696], "ζ = 1/2*": [51, 57, 67, 71, 77, 78, 88, 89, 100, 100, 102, 107, 113, 129, 145, "…", 636, 638, 650, 678, 705], "ζ = 1": [60, 60, 64, 64, 73, 75, 84, 95, 97, 102, 110, 115, 116, 131, 134, "…", 615, 622, 650, 680, 727]}, "(0, 0, ζ)": {"ζ = 0": [0, 0, 0, 51, 66, 73, 76, 95, 97, 102, 108, 115, 122, 131, 140, 146, 148, "…", 611, 629, 647, 679, 715], "ζ = 1/2*": [37, 41, 57, 62, 65, 78, 82, 86, 90, 104, 108, 120, 121, 127, 137, "…", 618, 618, 650, 679, 722], "ζ = 1": [60, 60, 64, 64, 73, 75, 84, 95, 97, 102, 110, 115, 116, 131, 134, "…", 615, 622, 650, 680, 727]}}, "density_of_states": {"bin_width_cm-1": 40, "percent_of_modes": [0, 5, 8, 4, 3, 8, 8, 7, 7, 5, 7, 6, 10, 8, 8, 3, 3, 1, 0]}, "mean_frequency_cm-1": 364, "mean_frequency_by_element_cm-1": {"K": 91, "Li": 443, "Pb": 137, "O": 373}, "debye_temperature_of_the_mean_frequency_K": 699, "widest_gap_cm-1": 0, "zero_point_energy_meV_per_atom": 67.7, "vibrational_free_energy_meV_per_atom": {"50 K": 68, "100 K": 66, "200 K": 58, "298 K": 42, "600 K": -41, "1000 K": -206}, "vibrational_entropy_J_per_K_mol_atoms": {"50 K": 1.3, "100 K": 4.4, "200 K": 11.7, "298 K": 18.5, "600 K": 33.4, "1000 K": 45.5}, "isochoric_heat_capacity_J_per_K_mol_atoms": {"50 K": 2.6, "100 K": 6.9, "200 K": 14.6, "298 K": 18.9, "600 K": 23.1, "1000 K": 24.3}, "isochoric_specific_heat_at_298_K_J_per_g_K": 0.611, "mean_on_site_force_constant_N_per_m": {"K": 25, "Li": 89, "Pb": 362, "O": 151}, "rms_displacement_along_one_axis_at_298_K_Å": {"K": 0.172, "Li": 0.11, "Pb": 0.067, "O": 0.09}, "rms_displacement_along_one_axis_at_0_K_Å": {"K": 0.073, "Li": 0.08, "Pb": 0.028, "O": 0.059}, "rms_displacement_by_axis_at_298_K_Å": {"K": {"a": 0.16, "b": 0.189, "c": 0.165}, "Li": {"a": 0.1, "b": 0.117, "c": 0.112}, "Pb": {"a": 0.064, "b": 0.07, "c": 0.065}, "O": {"a": 0.083, "b": 0.093, "c": 0.094}}}, "structure": {"cell": {"a": 7.247, "b": 7.946, "c": 12.783}, "sites": [["K", "4e", 0.2548, 0, 0], ["Li", "4g", 0, 0.3422, 0], ["Li", "8l", 0, 0.3553, 0.2699], ["Li", "16o", 0.2271, 0.3432, 0.1341], ["Pb", "2c", 0.5, 0.5, 0], ["Pb", "4i", 0, 0, 0.2277], ["O", "4f", 0.2044, 0.5, 0], ["O", "8l", 0, 0.1873, 0.3728], ["O", "8l", 0, 0.2162, 0.127], ["O", "8m", 0.292, 0, 0.2494]], "relaxed_in": "r²SCAN", "starting_structure": "a calculated one from the Materials Project"}, "ground_state": {"method": "r²SCAN", "program": "dft", "energy_above_hull_meV_per_atom": 0, "magnetic_order": "none"}, "notes_on_the_results": {"notes": ["The zone's boundary is listed only where a wave doubles the cell. The softest mode there has 62% of its kinetic energy on K, 16% on Pb, 12% on O and 10% on Li, and moves the atoms mostly along b. K moves furthest.", "The spectrum has no gap wider than 6 cm⁻¹."]}, "run_times": {"this_property": ["r²SCAN single point (33 atoms, 4×4×4 k-mesh): 23 s on 4 vCPUs (AMD EPYC).", "r²SCAN single point, 134 runs: from 12 s (33 atoms, 4×4×4 k-mesh) to 52 s (66 atoms, 32 k-points) on 16 vCPUs, summing to 56 min.", "r²SCAN DFPT permittivity and Born charges with their ground state (33 atoms, 48 k-points, further k-points of its own for the field's response): 16 s on 16 vCPUs (AMD EPYC).", "phonopy, phonon spectrum and thermal properties from given force constants (33 atoms): 19 s on 4 vCPUs (AMD EPYC).", "phonopy, phonon density of states from given force constants (33 atoms): 9 s on 4 vCPUs (AMD EPYC).", "phonopy, phonon dispersion from given force constants (33 atoms): 2 s on 4 vCPUs (AMD EPYC).", "Together these used 15 vCPU-hours."]}}